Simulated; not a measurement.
{"formula": "Be(NO3)2·4H2O", "space_group": "I-42d", "property": "Bader charges", "method": {"name": "r²SCAN+rVV10, with Bader's analysis of the density", "program": "our DFT code", "known_error": "In our tests on over 100 crystals, our DFT code's and VASP's mean charges of an element differed by 0.01 e in the median, and by about 0.3 e at most, in perchlorates, where our DFT code's match a calculation with all the electrons."}, "notes": ["Sites are numbered by element in the order of the structure's list, and are given only where an element's atoms differ by 0.05 e or more.", "A Bader charge is not an oxidation state: in a salt it's usually smaller, and in an alloy it also counts how the atoms share the space.", "Our own script averages the atoms' charges, and gives any maximum of the density on a bond between two like atoms of a non-metal or metalloid to those atoms.", "The remaining notes are on the crystal's structure and ground state.", "In a crystal of molecules, the gap in r²SCAN+rVV10 was typically 35 to 45% narrower than by G₀W₀ in our tests."], "structure": {"cell": {"a": 11.509, "c": 6.046}, "sites": [["N", "8d", 0.3064, 0.25, 0.125], ["H", "16e", 0.0166, 0.1401, 0.7343], ["H", "16e", 0.1126, 0.6449, 0.4059], ["Be", "4a", 0, 0, 0], ["O", "8d", 0.196, 0.25, 0.125], ["O", "16e", 0.0336, 0.6124, 0.3953], ["O", "16e", 0.1413, 0.1578, 0.5848]], "relaxed_in": "r²SCAN+rVV10", "starting_structure": "a measured one from the Crystallography Open Database"}, "values": {"mean_charges_e": {"N": 0.89, "H": 0.66, "Be": 1.77, "O": -0.89}, "charges_of_unlike_sites_e": {"O1": -0.6, "O2": -1.37, "O3": -0.55}, "mean_basin_volumes_Å3": {"N": 5.5, "H": 1.5, "Be": 1.3, "O": 16.7}}, "ground_state": {"method": "r²SCAN+rVV10", "program": "our DFT code", "energy_above_hull_meV_per_atom": 0, "magnetic_order": "none"}, "notes_on_the_results": {"notes": ["The basins leave out 4% of the cell, where the density is under 0.001 electrons per bohr³.", "The remaining notes are on the crystal's structure and ground state.", "Its volume ends 5% smaller than in the measured structure from which it began. The calculation leaves out thermal and zero-point expansion."]}, "run_times": {"this_property": ["Our DFT code, r²SCAN+rVV10 single point with Bader charges (42 atoms, 96 k-points): 26 s on 16 vCPUs (Intel Xeon)."]}}